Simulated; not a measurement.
{"formula": "Y2HfN3", "space_group": "Immm", "property": "electron–phonon coupling and superconductivity", "method": {"name": "Harmonic phonons and their coupling to the electrons by linear response in r²SCAN, without spin–orbit coupling, and then the isotropic Eliashberg equations, with an assumed μ* of 0.13, the conventional value (arXiv:cond-mat/9604124), which we take at the phonons' root mean square energy", "program": "dft", "known_error": "In our tests on 39 superconductors it gave 0.3 to 5.5 times the measured transition temperature, and typically 1.3 times, on 20 its λ was typically 1.5 times the value inferred from experiment, and a few metals that hardly superconduct, or don't, got transitions of up to 12 K."}, "notes": ["The mesh of phonons stands for a supercell 12 Å wide. The electrons' smearing of 0.4 eV, with which the phonons were calculated, can hide a weak charge-density wave. For the sums over the Fermi surface, the phonons and their coupling were interpolated onto a much denser mesh.", "Our own script gets the gap at 0 K, which is Δ and not 2Δ, from the isotropic transition by Mitrović's fit, the coherence length from that gap, and the penetration depth from λ and the plasma energy, as means over directions for a crystal without defects."], "caution": "Some of these results are doubtful; see the notes after them.", "structure": {"cell": {"a": 3.338, "b": 4.76, "c": 10.132}, "sites": [["Y", "4i", 0, 0, 0.3331], ["Hf", "2a", 0, 0, 0], ["N", "2d", 0.5, 0, 0.5], ["N", "4j", 0.5, 0, 0.152]], "relaxed_in": "r²SCAN", "starting_structure": "a calculated one, made by putting other elements into a structure from the Materials Project or the Crystallography Open Database and relaxing it with the learned potential PET-OMat"}, "values": {"electron_phonon_coupling_lambda": 0.4, "lambda_by_the_element_that_moves": {"Y": 0.11, "Hf": 0.08, "N": 0.21}, "three_lowest_branches_share_of_lambda_percent": 21, "most_strongly_coupled_share_of_the_zone_that_gives_half_of_lambda_percent": 41, "superconducting_temperature_K": 0.57, "superconducting_temperature_at_other_mu_star_K": {"0.10": 1.4, "0.16": 0.18}, "superconducting_temperature_anisotropic_K": 0.64, "superconducting_temperature_by_mcmillans_formula_K": 0.71, "superconducting_temperature_by_allen_and_dynes_formula_K": 0.72, "superconducting_gap_meV": 0.086, "london_penetration_depth_nm": 44, "coherence_length_nm": 1600, "sommerfeld_coefficient_with_phonon_enhancement_mJ_per_K2_per_mol_of_formula_units": 3.5, "states_of_both_spins_at_fermi_level_per_eV_per_atom": 0.17, "plasma_energy_eV": 5.3, "root_mean_square_fermi_speed_1e6_m_per_s": 0.91, "coupling_weighted_logarithmic_mean_phonon_energy_meV": 33, "coupling_weighted_root_mean_square_phonon_energy_meV": 43, "lambda_times_mean_square_phonon_energy_meV2": 730, "phonon_energy_below_which_half_of_lambda_lies_meV": 43, "highest_phonon_energy_meV": 72}, "ground_state": {"method": "r²SCAN", "program": "dft", "energy_above_hull_meV_per_atom": 22, "magnetic_order": "none"}, "notes_on_the_results": {"notes": ["The anisotropic transition temperature is from equations that let the gap vary over the Fermi surface, and follow the density of states away from the Fermi level. At a quarter of that temperature, the middle 90% of the states at the Fermi level have gaps of 0.063 to 0.116 meV, a spread of 58% of their mean. With a transition under 1 K, that spread is unsure, and isn't among the values.", "With an eighth of the points on the mesh for the Fermi surface, λ comes out within 1%, and the transition within 0.1 K. The full mesh's density of states is within 3% of the converged one. The phonons' own mesh wasn't refined. At q = (0, 0.5, 0.5) and q = (0.5, 0, 0.5) in the reciprocal axes of the cell that is given, where a distortion would double the primitive cell, the phonons are merely interpolated, so an instability there could be missed.", "The remaining notes are on the crystal's structure and ground state.", "Another structure of this formula, one from OQMD in space group P-3m1, lies 13 meV per atom below the crystal."]}, "run_times": {"this_property": ["r²SCAN single point, 2 runs (6 atoms): 4 s (128 k-points) and 16 s (1,125 k-points) on 4 vCPUs (Intel Xeon).", "r²SCAN relaxation (6 atoms, 480 k-points, 4 steps): 15 s on 4 vCPUs (Intel Xeon).", "r²SCAN DFPT electron–phonon coupling with its ground state, Boltzmann resistivity and Eliashberg equations (6 atoms, 432 k-points, 16-point q-mesh, 8,192-point fine k- and q-mesh): 40 min on 60 vCPUs (Intel Xeon).", "Together these used 40 vCPU-hours."]}}